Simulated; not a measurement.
{"material": "amorphous Ca₂Sc₂O₅ on SiGe", "family": "amorphous insulators on silicon, germanium and other cubic channels", "design": {"channel": "SiGe", "host": "Ca", "guest": "Sc", "share": 0.5, "nitrogen": 0}, "what": "one cell of amorphous Ca₂Sc₂O₅", "formula": "Ca24Sc24O60", "method": "Quenched from the melt with the learned potential PET-MAD, which also gave the vibrations, and relaxed with its cell in r²SCAN (our DFT code). The gap with vibrations is from one snapshot, so its difference from the gap at rest is noisy. A gap is at Γ. It passes over one filled level for every 20 anions, and up to as many empty ones that are spread over fewer than ten atoms. Our DFT code is version 0.2.0, and VASP is version 6.6.1, in our patched build r10. PET-MAD gives forces in two ways, as the gradient of its energy and by a quicker direct prediction, which needn't agree with it. This cell was quenched with the gradient, and the glasses in the method's own check against measurements with the direct forces. The optical permittivity is from r²SCAN in VASP.", "check_against_measurements": {"summary": "This method failed its check, against internal photoemission from one group on 12 channels and photoemission from seven groups on silicon. Between channels, a change in the insulator's conduction edge over the channel's valence edge was 0.68 eV off (root mean square), where 0.5 was allowed and predicting no change gives 0.70. A change of insulator was 0.69 eV off for electrons, against 0.64, and 0.87 for holes, against 0.92. Without silica, both were about twice as far off as predicting no change. Against internal photoemission, the conduction edges of insulators other than silica lay 0.5 eV too low on silicon, on average, and 0.5 eV too high on germanium. Barriers for holes were 0.7 eV too high on average, and Al₂O₃'s and HfO₂'s on silicon 0.9 to 2.3 eV too high. Nine of the alloy channels weren't compared, SiGe among them. The channel's gap, which the barrier for electrons subtracts, is unchecked, as are the density, the permittivity and the bonds.", "properties": {}}, "caveats": ["By our own rule, a cell is partly crystallised if its cations' strongest Bragg peak is over half a perfect crystal's. Glassy ones have 0.15 to 0.4 of it, and some lie between.", "The hybrid's gaps of these glasses can miss those of real films by about 2 eV either way. Silica's is 9.9 eV against a measured 8.9 (Afanas'ev and Stesmans, 2000)."], "quench_ps": 14.1, "partly_crystallised": false, "density_g_cm3": 3.19, "optical_permittivity_zz": 3.541, "gap_ev": {"r2scan": 4.194, "hse06": 5.166, "dielectric_dependent_pbe0": 6.187, "dielectric_dependent_pbe0_with_vibrations": 5.951}, "cations": {"Ca": {"anions_around": 5.458, "median_bond_angstrom": 2.351}, "Sc": {"anions_around": 5.167, "median_bond_angstrom": 2.062}}, "largest_force_left_ev_angstrom": 0.046, "structure_from_learned_potential": {"lattice_angstrom": [[11.621, 0.0, 0.0], [0.0, 11.621, 0.0], [0.0, 0.0, 11.621]], "sites_fractional": [["Sc", 0.4457, 0.2452, 0.3544], ["O", 0.1835, 0.8506, 0.3406], ["O", 0.8243, 0.1279, 0.5052], ["Sc", 0.2268, 0.4271, 0.4016], ["Ca", 0.1986, 0.0818, 0.9082], ["Sc", 0.6999, 0.5644, 0.6303], ["O", 0.9513, 0.3026, 0.6916], ["Ca", 0.2328, 0.2465, 0.1482], ["Ca", 0.36, 0.4889, 0.1135], ["O", 0.1471, 0.0748, 0.0942], ["Ca", 0.6654, 0.1024, 0.3929], ["O", 0.7584, 0.4264, 0.1679], ["Sc", 0.9795, 0.078, 0.1325], ["Ca", 0.6483, 0.7732, 0.8707], ["Ca", 0.2201, 0.8069, 0.5283], ["Ca", 0.2003, 0.6743, 0.2613], ["Sc", 0.378, 0.8737, 0.7826], ["Sc", 0.0548, 0.8817, 0.8011], ["Ca", 0.6558, 0.4225, 0.9056], ["O", 0.7913, 0.1327, 0.775], ["O", 0.6412, 0.5807, 0.7915], ["O", 0.5817, 0.0259, 0.2358], ["O", 0.55, 0.8587, 0.7], ["Sc", 0.3726, 0.275, 0.8278], ["O", 0.1145, 0.2699, 0.8493], ["O", 0.8826, 0.1388, 0.992], ["Ca", 0.503, 0.3457, 0.6033], ["O", 0.8446, 0.5803, 0.4358], ["O", 0.6469, 0.2482, 0.0381], ["O", 0.4963, 0.558, 0.5876], ["O", 0.1688, 0.4207, 0.0854], ["O", 0.3387, 0.7187, 0.6871], ["O", 0.4139, 0.7297, 0.4278], ["O", 0.4438, 0.0461, 0.7883], ["Sc", 0.8994, 0.7594, 0.0754], ["O", 0.042, 0.7114, 0.1498], ["Sc", 0.4925, 0.0193, 0.615], ["O", 0.3973, 0.3818, 0.4431], ["O", 0.0394, 0.0308, 0.2908], ["Ca", 0.7206, 0.8895, 0.5959], ["O", 0.0154, 0.0456, 0.8224], ["Sc", 0.4888, 0.7397, 0.5807], ["O", 0.3166, 0.4468, 0.8499], ["Sc", 0.6702, 0.6153, 0.1404], ["Ca", 0.6926, 0.9113, 0.1358], ["Sc", 0.8187, 0.2854, 0.0734], ["O", 0.7885, 0.7392, 0.2245], ["Sc", 0.9404, 0.7522, 0.603], ["O", 0.9765, 0.778, 0.9163], ["Ca", 0.4461, 0.5887, 0.8012], ["O", 0.0782, 0.6595, 0.5603], ["O", 0.452, 0.7685, 0.8992], ["Ca", 0.9777, 0.8499, 0.3072], ["O", 0.3467, 0.946, 0.5828], ["O", 0.2177, 0.8825, 0.8643], ["Sc", 0.1271, 0.2848, 0.6609], ["O", 0.9114, 0.3578, 0.4543], ["O", 0.3284, 0.5349, 0.3007], ["O", 0.6948, 0.3959, 0.5762], ["O", 0.4229, 0.2993, 0.1868], ["O", 0.6121, 0.2833, 0.3233], ["O", 0.2986, 0.2448, 0.6751], ["Ca", 0.0201, 0.4262, 0.2139], ["O", 0.5682, 0.7565, 0.1275], ["O", 0.6881, 0.9545, 0.9407], ["O", 0.8614, 0.8264, 0.4667], ["Sc", 0.4634, 0.561, 0.4032], ["O", 0.3403, 0.1967, 0.9758], ["Ca", 0.1956, 0.5765, 0.6878], ["Ca", 0.4563, 0.9109, 0.3372], ["Ca", 0.8978, 0.5794, 0.8597], ["Sc", 0.2105, 0.9894, 0.242], ["O", 0.8918, 0.9273, 0.1214], ["O", 0.86, 0.3733, 0.9276], ["Ca", 0.2776, 0.1175, 0.5183], ["Sc", 0.4155, 0.7871, 0.066], ["O", 0.3004, 0.6686, 0.0881], ["Ca", 0.9567, 0.0413, 0.6224], ["O", 0.3266, 0.1015, 0.3148], ["Ca", 0.6104, 0.1313, 0.8682], ["O", 0.0904, 0.532, 0.3546], ["O", 0.5524, 0.4962, 0.0639], ["O", 0.068, 0.8758, 0.6319], ["Ca", 0.451, 0.1001, 0.1171], ["Sc", 0.9946, 0.5137, 0.4943], ["O", 0.9373, 0.2419, 0.1932], ["Ca", 0.7454, 0.424, 0.3692], ["O", 0.1486, 0.4297, 0.5668], ["O", 0.1572, 0.3038, 0.3164], ["Sc", 0.839, 0.9987, 0.8742], ["O", 0.8601, 0.8825, 0.7319], ["O", 0.8653, 0.6086, 0.6736], ["Sc", 0.7474, 0.7025, 0.3891], ["O", 0.0946, 0.5636, 0.8559], ["Sc", 0.9346, 0.2319, 0.8462], ["O", 0.5364, 0.3075, 0.7988], ["O", 0.6614, 0.7113, 0.5437], ["O", 0.6171, 0.5765, 0.3203], ["Ca", 0.1492, 0.7119, 0.9816], ["Sc", 0.59, 0.3527, 0.1605], ["Ca", 0.0023, 0.1977, 0.3845], ["O", 0.0972, 0.1566, 0.5548], ["O", 0.4885, 0.164, 0.511], ["O", 0.3545, 0.9257, 0.1492], ["Sc", 0.1596, 0.4209, 0.9185], ["O", 0.7726, 0.6569, 0.0006], ["O", 0.5837, 0.9483, 0.4812], ["Sc", 0.8245, 0.2811, 0.5837]]}, "structure_after_r2scan": {"lattice_angstrom": [[11.471, -0.383, 0.051], [-0.383, 11.622, 0.147], [0.051, 0.147, 11.732]], "sites_fractional": [["Sc", 0.4434, 0.2426, 0.3538], ["O", 0.1912, 0.8466, 0.3444], ["O", 0.8153, 0.1126, 0.5179], ["Sc", 0.2272, 0.4183, 0.3943], ["Ca", 0.1964, 0.0752, 0.9083], ["Sc", 0.6913, 0.5598, 0.6371], ["O", 0.9576, 0.3321, 0.6802], ["Ca", 0.2369, 0.2434, 0.1515], ["Ca", 0.3624, 0.4913, 0.1101], ["O", 0.1483, 0.0762, 0.0926], ["Ca", 0.6646, 0.1052, 0.389], ["O", 0.7773, 0.417, 0.1767], ["Sc", 0.979, 0.0769, 0.1255], ["Ca", 0.6613, 0.7934, 0.8498], ["Ca", 0.2181, 0.8032, 0.5313], ["Ca", 0.2056, 0.6712, 0.2601], ["Sc", 0.3763, 0.8732, 0.7771], ["Sc", 0.0426, 0.8724, 0.8009], ["Ca", 0.6498, 0.4333, 0.9138], ["O", 0.7965, 0.1602, 0.7675], ["O", 0.6344, 0.587, 0.7948], ["O", 0.5908, 0.0298, 0.231], ["O", 0.5509, 0.8562, 0.69], ["Sc", 0.3691, 0.288, 0.8363], ["O", 0.1158, 0.2789, 0.8429], ["O", 0.8963, 0.1596, 0.9837], ["Ca", 0.4957, 0.3395, 0.6045], ["O", 0.8581, 0.5897, 0.4513], ["O", 0.6414, 0.2535, 0.0434], ["O", 0.497, 0.5513, 0.5859], ["O", 0.162, 0.4116, 0.0918], ["O", 0.3387, 0.7132, 0.6853], ["O", 0.4149, 0.7206, 0.4272], ["O", 0.4542, 0.0399, 0.7766], ["Sc", 0.9033, 0.7669, 0.0711], ["O", 0.0501, 0.7334, 0.1501], ["Sc", 0.4951, 0.0133, 0.6071], ["O", 0.3957, 0.3762, 0.44], ["O", 0.0304, 0.0149, 0.2802], ["Ca", 0.7268, 0.8966, 0.5845], ["O", 0.0181, 0.0377, 0.8201], ["Sc", 0.4916, 0.7336, 0.5772], ["O", 0.3256, 0.4509, 0.8805], ["Sc", 0.662, 0.636, 0.1468], ["Ca", 0.6956, 0.9205, 0.1289], ["Sc", 0.8158, 0.2827, 0.074], ["O", 0.7964, 0.7547, 0.2269], ["Sc", 0.9369, 0.7244, 0.5836], ["O", 0.9796, 0.7573, 0.9156], ["Ca", 0.4436, 0.599, 0.8094], ["O", 0.0813, 0.6462, 0.5549], ["O", 0.4556, 0.7751, 0.8984], ["Ca", 0.9887, 0.8313, 0.3136], ["O", 0.3369, 0.9456, 0.5936], ["O", 0.2132, 0.8794, 0.8585], ["Sc", 0.1306, 0.2839, 0.6596], ["O", 0.907, 0.3447, 0.4456], ["O", 0.3322, 0.5316, 0.2951], ["O", 0.698, 0.3897, 0.5812], ["O", 0.4263, 0.3019, 0.188], ["O", 0.6132, 0.2848, 0.3269], ["O", 0.3031, 0.2527, 0.6797], ["Ca", 0.0106, 0.4031, 0.2232], ["O", 0.5577, 0.7689, 0.1533], ["O", 0.6745, 0.9751, 0.9427], ["O", 0.8644, 0.8291, 0.4643], ["Sc", 0.4646, 0.5556, 0.4028], ["O", 0.3475, 0.1905, 0.9737], ["Ca", 0.1916, 0.5721, 0.6865], ["Ca", 0.4647, 0.894, 0.3209], ["Ca", 0.8975, 0.5826, 0.8677], ["Sc", 0.2119, 0.985, 0.2375], ["O", 0.8859, 0.9382, 0.0593], ["O", 0.8544, 0.3862, 0.9279], ["Ca", 0.2758, 0.1144, 0.5243], ["Sc", 0.4184, 0.7968, 0.0621], ["O", 0.3035, 0.6699, 0.0879], ["Ca", 0.9532, 0.0304, 0.6312], ["O", 0.3218, 0.1017, 0.314], ["Ca", 0.6065, 0.1402, 0.858], ["O", 0.0911, 0.521, 0.3493], ["O", 0.5596, 0.5039, 0.076], ["O", 0.0513, 0.8585, 0.634], ["Ca", 0.466, 0.1107, 0.1121], ["Sc", 0.0016, 0.493, 0.4923], ["O", 0.9197, 0.2194, 0.2002], ["Ca", 0.7484, 0.4252, 0.3782], ["O", 0.1594, 0.4266, 0.5591], ["O", 0.1501, 0.2908, 0.3167], ["Sc", 0.8394, 0.0138, 0.8873], ["O", 0.8307, 0.896, 0.7561], ["O", 0.8553, 0.6126, 0.6888], ["Sc", 0.7521, 0.702, 0.3923], ["O", 0.0997, 0.5622, 0.8583], ["Sc", 0.9284, 0.2614, 0.8398], ["O", 0.5351, 0.3173, 0.8018], ["O", 0.667, 0.7094, 0.5446], ["O", 0.6259, 0.5748, 0.3234], ["Ca", 0.1551, 0.7144, 0.979], ["Sc", 0.599, 0.3603, 0.1682], ["Ca", 0.9913, 0.1768, 0.3865], ["O", 0.093, 0.1532, 0.5591], ["O", 0.4861, 0.1605, 0.5091], ["O", 0.3546, 0.93, 0.1434], ["Sc", 0.1576, 0.4233, 0.9267], ["O", 0.7632, 0.6709, 0.0069], ["O", 0.579, 0.9411, 0.4731], ["Sc", 0.8197, 0.2701, 0.5948]]}, "run_times": ["r²SCAN and HSE06 on the channel's crystal in our DFT code (8 atoms): 40 s on 16 vCPUs (AMD EPYC).", "melt and quench of the insulator on the channel with PET-MAD, 10 runs (230 atoms): 980 to 1,509 s each on 16 vCPUs (AMD EPYC, Intel Xeon).", "r²SCAN relaxation of the stack in our DFT code, 10 runs (230 atoms): 177 to 952 s each on 16 vCPUs (AMD EPYC, Intel Xeon).", "melt, quench and vibrations of the glass with PET-MAD, on its energy's gradient, 6 runs (108 atoms): 1,648 to 3,803 s each on 4 vCPUs (AMD EPYC, Intel Xeon).", "r²SCAN relaxation of the glass in our DFT code, 6 runs (108 atoms): 116 to 347 s each on 16 vCPUs (AMD EPYC, Intel Xeon).", "levels of the glass in our DFT code, once with HSE06 and twice with dielectric-dependent PBE0, 6 runs (108 atoms): 269 to 684 s each on 16 vCPUs (AMD EPYC, Intel Xeon)."]}